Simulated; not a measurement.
{"formula": "PdN2F3", "space_group": "C2/m", "property": "altermagnetism and spin splitting", "method": {"name": "r²SCAN+rVV10", "program": "dft", "known_error": "Its classing of a given order agreed with a second analysis for all 137 antiferromagnets in our tests, so it is as sure as the calculated order and structure."}, "notes": ["In the calculated order, spins are parallel out to 3.10 Å, and opposed in all of the Pd–Pd pairs at 4.11 Å and in half at 4.94 Å. The real crystal's pattern can be another.", "The remaining notes are on the crystal's structure and ground state.", "Without a U, the gap in r²SCAN+rVV10 of a compound with moments on an open d shell can be several times too narrow.", "r²SCAN+rVV10 can choose the wrong magnetic order, or give one to a crystal that really has none."], "values": {"is_altermagnet": false, "largest_spin_moment_within_a_sphere_μB": 0.46}, "structure": {"cell": {"a": 11.88, "b": 4.107, "c": 7.841, "beta": 115.25}, "sites": [["Pd", "4i", 0.114, 0, 0.1948], ["N", "4i", 0.306, 0, 0.2814], ["N", "4i", 0.4047, 0, 0.3118], ["F", "4i", 0.08, 0, 0.9237], ["F", "4i", 0.1328, 0, 0.4442], ["F", "4i", 0.3858, 0, 0.8142]], "relaxed_in": "r²SCAN+rVV10", "starting_structure": "a calculated one from the Alexandria database"}, "ground_state": {"method": "r²SCAN+rVV10", "program": "dft", "energy_above_hull_meV_per_atom": 111, "magnetic_order": "antiferromagnetic"}, "notes_on_the_results": {"notes": ["It isn't an altermagnet, since a translation takes one spin's atoms to the other's, which makes the two spins' bands the same at every k-point. None of the orders that were searched is one.", "The remaining notes are on the crystal's structure and ground state.", "The crystal's relaxation began in space group P-1 with 12 atoms in the primitive cell, and ended within 0.03 Å of the higher symmetry of space group C2/m."]}}